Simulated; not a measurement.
{"formula": "C8H9NO6", "space_group": "Pc", "property": "orbital make-up of the electronic states", "method": {"name": "r²SCAN+rVV10, with Löwdin's projections of the states", "program": "our DFT code", "known_error": "In our tests on 61 crystals, our DFT code and VASP agreed within 0.05 eV on a centre and 1 point on a share nine times in ten, but another choice of orbitals often changes a share by 10 to 60% of itself, and typically moves a centre by 0.1 eV, or by 0.3 for an early metal's d and 0.7 for a metal's p."}, "notes": ["Our DFT code projects the states on free atoms' orbitals, made orthogonal by Löwdin's method, and our own script averages over energy, so counts and shares are approximate.", "A shell's centre is the mean energy of the middle 80% of its filled states, over all its element's atoms, and its marks are the means around their 10% and 90% points. Its count includes its share of the bonds, so a formally empty shell has one too.", "Energies are from the valence-band top, and states are counted down to −12 eV. A shell may have gaps between its marks, so its centre is a mean and needn't be a level. Weight in a distant band can pull a mark far out, and the centre too.", "The shares of the highest filled and the lowest empty state are means over any states that are degenerate with them. Those within 0.3 eV can differ, since a flatter band nearby can outweigh that state.", "The rest of the states lies in shells that aren't named, such as most elements' outer s, or in no orbital, as between the atoms.", "The remaining notes are on the crystal's structure and ground state.", "In a crystal of molecules, the gap in r²SCAN+rVV10 was typically 35 to 45% narrower than by G₀W₀ in our tests."], "caution": "Some of these results are doubtful; see the notes after them.", "values": {"filled_shells": {"C 2p": {"electrons_per_atom": 2.5, "centre_eV": -5.21, "lower_mark_eV": -9.5, "upper_mark_eV": -1.0}, "H 1s": {"electrons_per_atom": 0.6, "centre_eV": -6.41, "lower_mark_eV": -10.0, "upper_mark_eV": -3.0}, "O 2p": {"electrons_per_atom": 4.7, "centre_eV": -3.53, "lower_mark_eV": -8.2, "upper_mark_eV": -0.5}, "N 2p": {"electrons_per_atom": 3.6, "centre_eV": -6.4, "lower_mark_eV": -10.8, "upper_mark_eV": -1.8}}, "shares_within_0.3_eV_of_the_valence_band_top_percent": {"O 2p": 77, "C 2p": 16, "H 1s": 1, "N 2p": 1, "the rest": 4}, "shares_within_0.3_eV_of_the_conduction_band_bottom_percent": {"C 2p": 68, "N 2p": 19, "O 2p": 8, "the rest": 4}, "shares_of_the_highest_filled_state_percent": {"O 2p": 77, "C 2p": 16, "H 1s": 2, "N 2p": 1, "the rest": 4}, "shares_of_the_lowest_empty_state_percent": {"C 2p": 73, "N 2p": 17, "O 2p": 6, "the rest": 4}}, "structure": {"cell": {"a": 3.882, "b": 13.105, "c": 8.56, "beta": 102.37}, "sites": [["C", "2a", 0, 0.0522, 0], ["C", "2a", 0.0181, 0.2571, 0.3538], ["C", "2a", 0.0534, 0.1239, 0.867], ["C", "2a", 0.1256, 0.4344, 0.4269], ["C", "2a", 0.1604, 0.2325, 0.9269], ["C", "2a", 0.263, 0.2306, 0.4877], ["C", "2a", 0.3661, 0.4023, 0.5594], ["C", "2a", 0.9469, 0.361, 0.3192], ["H", "2a", 0.0767, 0.4847, 0.9059], ["H", "2a", 0.2881, 0.0935, 0.8298], ["H", "2a", 0.331, 0.1523, 0.5183], ["H", "2a", 0.3479, 0.1296, 0.1333], ["H", "2a", 0.514, 0.4548, 0.6456], ["H", "2a", 0.6261, 0.2814, 0.6851], ["H", "2a", 0.5928, 0.3313, 0.1269], ["H", "2a", 0.7908, 0.0778, 0.6563], ["H", "2a", 0.8858, 0.1979, 0.2759], ["O", "2a", 0.0146, 0.307, 0.8537], ["O", "2a", 0.2098, 0.065, 0.1416], ["O", "2a", 0.4132, 0.2341, 0.0517], ["O", "2a", 0.7197, 0.3915, 0.1907], ["O", "2a", 0.7608, 0.126, 0.7406], ["O", "2a", 0.7824, 0.0165, 0.4769], ["N", "2a", 0.4332, 0.3024, 0.587]], "relaxed_in": "r²SCAN+rVV10", "starting_structure": "a measured one from the Crystallography Open Database"}, "ground_state": {"method": "r²SCAN+rVV10", "program": "our DFT code", "energy_above_hull_meV_per_atom": 175, "magnetic_order": "none"}, "notes_on_the_results": {"notes": ["What a shell has below the lowest energy that is counted, as in the 2s bands of N, O and F, is left out, so its count can be short. That limit may run through a band here, so the marks and centres of H 1s and N 2p may depend on it.", "The remaining notes are on the crystal's structure and ground state.", "Its volume ends 6% smaller than in the measured structure from which it began. The calculation leaves out thermal and zero-point expansion."]}, "run_times": {"this_property": ["Our DFT code, r²SCAN+rVV10 single point with density of states (48 atoms, 63 k-points, 525-point k-mesh for the density of states): 3.7 min on 16 vCPUs (Intel Xeon)."]}}